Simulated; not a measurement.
{"formula": "MgAuIn2", "space_group": "Cmcm", "property": "relaxed structure and formation energy", "method": {"name": "r²SCAN", "program": "our DFT code", "known_error": "On alloys and other crystals with few anions or none in our tests, it missed measured formation enthalpies by 0.05 eV per atom and volumes by 1.5% on average. Its competing phases and elements may have used any of our builds. Put on one zero, their energies agreed within 0.13 meV per atom in nine of ten, but about one magnetic run in fifty ended in another state."}, "notes": ["A learned potential took the relaxation's first steps, and DFT finished it. No distortion of lower symmetry was looked for, except any that an order of spins or orbitals brings, so the crystal may be unstable against one.", "The values with spin–orbit coupling rest on a further run, with no atom moved. All the others leave it out. In our tests on six compounds, our DFT code and VASP differed by 0.01 eV per atom on average in the coupling's effect on the formation energy.", "The hull is built from a list of measured and predicted phases of these elements, in the same method. Most of those were relaxed by a learned potential and then loosely by DFT, which in a few left the potential's cell as it was.", "In our tests the cohesive energies of 22 transition metals missed by 0.4 eV per atom on average, and a compound carries its elements' errors in proportion.", "The states at the Fermi level are averaged over about 0.1 eV.", "The formation energy is relative to hcp Mg, fcc Au and tetragonal In.", "Our list of phases has no other structure of this formula, so none was compared."], "values": {"formation_energy_eV_per_atom": -0.295, "energy_above_hull_meV_per_atom": 53, "cohesive_energy_eV_per_atom": 2.78, "band_gap_eV": 0.0, "states_at_fermi_level_per_eV_per_atom": 0.33, "unenhanced_sommerfeld_coefficient_mJ_per_K2_per_mol_of_atoms": 0.79, "density_g_per_cm3": 8.55, "volume_Å3_per_atom": 21.9, "magnetic_order": "none", "formation_energy_with_spin_orbit_eV_per_atom": -0.312, "band_gap_with_spin_orbit_eV": 0.0, "states_at_fermi_level_with_spin_orbit_per_eV_per_atom": 0.33, "dimensions_of_bonding": 3, "is_polar": false, "nearest_neighbours_Å": {"Au–In": 2.83, "Mg–Au": 2.85}, "neighbours": {"Mg": "3 Au (1 at 2.85 and 2 at 2.97 Å) and 10 In (4 at 3.33, 2 at 3.38 and 4 at 3.40 Å)", "Au": "6 In (4 at 2.83 and 2 at 2.87 Å) and 3 Mg (1 at 2.85 and 2 at 2.97 Å)", "In": "3 Au (2 at 2.83 and 1 at 2.87 Å), 4 In (1 at 2.86, 2 at 3.14 and 1 at 3.45 Å) and 5 Mg (2 at 3.33, 1 at 3.38 and 2 at 3.40 Å)"}, "lowest_mixture_of_other_formulas": [{"formula": "MgAuIn", "space_group": "F-43m", "share_of_atoms": 0.75, "formation_energy_eV_per_atom": -0.464, "structure_is_from": "Alexandria"}, {"formula": "In", "share_of_atoms": 0.25}], "energy_above_that_mixture_meV_per_atom": 53}, "structure": {"cell": {"a": 4.18, "b": 9.925, "c": 8.448}, "sites": [["Mg", "4c", 0, 0.068, 0.25], ["Au", "4c", 0, 0.7805, 0.25], ["In", "8f", 0, 0.3614, 0.0459]], "relaxed_in": "r²SCAN", "before_relaxation": {"source": "a guess, made by putting other elements into another crystal's structure, and relaxing or resizing it with learned potentials", "space_group": "Cmcm", "cell": {"a": 4.264, "b": 9.639, "c": 8.483}, "sites": [["Mg", "4c", 0, 0.0702, 0.25], ["Au", "4c", 0, 0.7786, 0.25], ["In", "8f", 0, 0.3602, 0.0502]]}}, "notes_on_the_results": {"notes": ["The relaxed crystal is itself among the listed phases, one built by analogy with a form of CaAuIn₂.", "No moments survive from a start with parallel spins."]}, "run_times": {"relaxation_and_ground_state": ["The learned potential PET-MAD, first guess at the structure, which DFT may not use (8 atoms): 14 s on 4 vCPUs (AMD EPYC).", "Our DFT code, r²SCAN single point, 4 runs (8 atoms): from 10 s (192 k-points, light settings) to 21 s (576 k-points) on 4 vCPUs (AMD EPYC), summing to 61 s.", "Our DFT code, r²SCAN relaxation, 2 runs (8 atoms): 15 s (240 k-points, 12 steps) and 17 s (576 k-points, 6 steps) on 16 vCPUs (AMD EPYC).", "Our DFT code, r²SCAN single point with band energies (8 atoms, 240 k-points, bands at 242 k-points): 9 s on 16 vCPUs (AMD EPYC).", "Our DFT code, r²SCAN single point with density of states (8 atoms, 108 k-points, 864-point k-mesh for the density of states): 23 s on 4 vCPUs (AMD EPYC).", "Our DFT code, r²SCAN+SOC single point with density of states (8 atoms, 108 k-points, 864-point k-mesh for the density of states): 20 s on 16 vCPUs (AMD EPYC).", "Together these used 23 vCPU-minutes."]}}